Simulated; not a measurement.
{"title": "On AgCl(100), one Ag atom takes 1 Br in exchange for the surface's halide", "sort": "ligand exchange", "process": "A model of a step in thermal atomic layer etching. Materials and reagents are varied systematically, so this pair needn't be a known or workable etch.", "surface": "AgCl(100). The reacting atom is one of the top Ag atoms, chosen for its low coordination. It starts with 4 Cl as neighbours, of which no Cl is terminal.", "notation": "Each energy is that of its equation's right side less the left, so it's negative where energy is released. What isn't in square brackets is a gas.", "series": [{"series": "On chlorides, heavier halides and chlorinated surfaces, a metal atom takes 1 Br in exchange for the surface's halide", "what_changes": "the surface", "here": "AgCl(100)"}, {"series": "On AgCl(100), one Ag atom takes 1 of an anionic ligand in exchange for the surface's halide", "what_changes": "the ligand", "here": "Br"}, {"series": "On chlorides, heavier halides and chlorinated surfaces, a metal atom takes as many Br as its valence", "what_changes": "the surface", "here": "AgCl(100)"}], "method": {"slab": "The slab was cut from the crystal, at r²SCAN+rVV10's lattice, as a stoichiometric and nonpolar one whose ending the learned potential PET-MAD chose. Both its sides were relaxed in r²SCAN+rVV10 before its lowest atoms were held. As it relaxed, its top layer sheared, which made the Ag–Cl bonds there very uneven. For this record DFT relaxed all but the 24 held atoms of the slab's 96 (Ag₄₈Cl₄₈), in a periodic cell of 14.02 by 14.02 Å at 67° (1.81 nm²) that is 27.5 Å high.", "dft": "Plane-wave PAW DFT in our DFT code, with a cutoff of 570 eV (around which the plane waves fade out), the Γ point alone, Gaussian smearing of 0.02 eV and a dipole correction. Each gas is one molecule in a box, at the same cutoff. Structures were converged on r²SCAN+rVV10's own forces, to 0.03 eV/Å unless a doubt says otherwise, by our optimiser, in which a learned potential only chooses the next point. Each energy is then a single point with a search for lower electronic states, magnetic ones included. The values in HSE06-D3(BJ), rev-vdW-DF2, RPBE and ωB97M-V are such single points on r²SCAN+rVV10's structures, and not those methods' own minima or saddles. RPBE has no dispersion term, so can put a state that dispersion binds, as it does a large adsorbed molecule, far too high.", "search": "Each changed surface was searched with the potential PET-MAD-S 1.6, learned from r²SCAN without spin, with D3(BJ) added, in 144 to 528 relaxations from random starts, short hot dynamics, ligands placed anew and hops of anions. Only forms in which every ligand is whole and bonded to the reacting atom, and no other metal atom has moved by over 1.6 Å, were counted. Those counts include a deeper search, from new starts and with more moves of anions, for the surface without its Ag atom and 1 Cl. The vacancy was also searched without the limit on moves, which gained 0.1 eV at most. Molecules' shapes and spins were searched with the learned potential OrbMol-v2. DFT relaxed the lowest one or few of each, and its own lowest is given. A lower form may exist.", "crystal": "The bulk crystal is AgCl in the space group Fm-3m, relaxed in r²SCAN+rVV10, with a 7×7×7 mesh of k-points."}, "known_errors": ["This sort missed our check against the temperatures at which chlorosilanes and TiCl₄ begin to etch fluoride powders, which tests only an order. Over 17 cases, the energy of an atom's whole removal from one flat face in r²SCAN+rVV10 put 28 of 38 like pairs (74%) in the measured order, where the mark was 75% and chance gives 50%. Those cases rest on seven slabs, and no other ligand or sort of surface was tested.", "A search with twice the effort and another seed led DFT to a form of one of the changed surfaces over 0.1 eV lower in 11 of 46 repeated cases (by up to 1.33 eV). Those repeats were made without any deeper search. On halides, slabs with 1.5 to 2.1 times the atoms changed 12 cases' energies by 0.076 eV on average (2.1% of their mean size), and by at most 0.22. VASP, on the same structures and where it found the same total moments, changed 26 cases' energies by 0.035 eV on average (1.3% of their mean size), and by at most 0.18. A finer k-mesh changed 24 cases' energies by 0.007 eV on average (0.2% of their mean size), and by at most 0.08.", "With two or more ligands on the atom, one search alone can miss a far lower form. ", "Molecules and crystals passed our check of the changes between like cases, against measured or tabulated enthalpies, which include the vibrations that these energies lack. r²SCAN+rVV10's mean errors, with their shares of the enthalpies' mean size, were 0.17 eV (5%) for 19 sublimations of halides, 0.10 eV (9%) for 13 gaseous dimers and adducts, 0.31 eV (33%) for 9 gas reactions that each exchange two to four F for Cl (half of it from InF₃ alone) and 0.33 eV (35%) for 4 reactions that form gaseous acetylacetonates. In the first two groups its values mostly lie above the enthalpies. On r²SCAN+rVV10's structures the four shares were 4, 8, 50 and 52% in HSE06-D3(BJ); 11, 10, 39 and 46% in rev-vdW-DF2; 43, 42, 41 and 53% in RPBE; 4, 5, 35 and 24% in ωB97M-V.", "Energies are electronic ones, extrapolated to no smearing, with no zero-point, thermal or entropy terms and no spin–orbit coupling. They hold for this slab and coverage, and the slab's size wasn't varied for this case.", "These are differences between minima. No barrier was calculated, nor any decomposition of the ligands, and each gas is the one written molecule, though some would condense or form larger ones."], "doubts": ["Some of these results are doubtful; see the notes after them."], "values": [{"quantity": "energy to take up the last ligand from its acid", "definition": "[the starting surface] + HBr → [the surface with 1 Br on its Ag atom and 1 Cl fewer] + HCl", "eV": {"r²SCAN+rVV10": -0.34, "HSE06-D3(BJ)": -0.35, "rev-vdW-DF2": -0.29, "RPBE": -0.13, "ωB97M-V": -0.31}, "agreement": "The 4 methods with dispersion agree on the sign, and span 0.06 eV, or 18% of r²SCAN+rVV10's value. RPBE, without dispersion, has the same sign as r²SCAN+rVV10."}, {"quantity": "energy for the atom to leave with its ligands", "definition": "[the surface with 1 Br on its Ag atom and 1 Cl fewer] → [the surface without its Ag atom and 1 Cl] + AgBr", "eV": {"r²SCAN+rVV10": 3.1, "HSE06-D3(BJ)": 2.91, "rev-vdW-DF2": 2.38, "RPBE": 0.8, "ωB97M-V": 3.13}, "agreement": "The 4 methods with dispersion agree on the sign, and span 0.75 eV, or 24% of r²SCAN+rVV10's value. RPBE, without dispersion, has the same sign as r²SCAN+rVV10."}, {"quantity": "energy for the atom to leave as its plain halide", "definition": "[the starting surface] → [the surface without its Ag atom and 1 Cl] + AgCl", "eV": {"r²SCAN+rVV10": 3.09, "HSE06-D3(BJ)": 2.92, "rev-vdW-DF2": 2.4, "RPBE": 0.99, "ωB97M-V": 3.15}, "agreement": "The 4 methods with dispersion agree on the sign, and span 0.75 eV, or 24% of r²SCAN+rVV10's value. RPBE, without dispersion, has the same sign as r²SCAN+rVV10."}, {"quantity": "energy of the whole removal from this site", "definition": "[the starting surface] + HBr → [the surface without its Ag atom and 1 Cl] + AgBr + HCl", "eV": {"r²SCAN+rVV10": 2.76, "HSE06-D3(BJ)": 2.57, "rev-vdW-DF2": 2.08, "RPBE": 0.67, "ωB97M-V": 2.82}, "agreement": "The 4 methods with dispersion agree on the sign, and span 0.74 eV, or 27% of r²SCAN+rVV10's value. RPBE, without dispersion, has the same sign as r²SCAN+rVV10."}, {"quantity": "energy of the whole removal from the bulk crystal", "definition": "[one Ag atom's share of the bulk crystal] + HBr → AgBr + HCl", "eV": {"r²SCAN+rVV10": 2.2, "HSE06-D3(BJ)": 2.09, "rev-vdW-DF2": 1.75, "RPBE": 0.73, "ωB97M-V": 2.04}, "agreement": "The 4 methods with dispersion agree on the sign, and span 0.45 eV, or 20% of r²SCAN+rVV10's value. RPBE, without dispersion, has the same sign as r²SCAN+rVV10."}], "states": {"about": "All of these are r²SCAN+rVV10's, unless a key names another method. An atom's number is its place in the cell, and a bonded neighbour is any atom within about 1.3 times the sum of the covalent radii. A slab's gap and edges are those of the whole thin slab at its k-points, surface states and underside included, so they aren't the material's own. Where a molecule has no bound empty level, its LUMO is a state of its box. The dipole is the whole cell's, and is positive where its positive end is on top. Numbers differ from state to state. Positions are those of the reacting atom, its ligands and their bonded neighbours, or of the atoms around a vacancy, with the vacuum along +z.", "each": [{"state": "the starting surface", "formula": "Ag₄₈Cl₄₈", "bonded_neighbours_Å": {"Ag46": "Cl79 2.55, Cl84 2.58, Cl71 2.71, Cl83 2.85"}, "bonds_that_tie_it_to_the_surface_Å": {"Ag46": [2.55, 2.58, 2.71, 2.85]}, "bader_charges_e": {"Ag46": 0.59}, "gap_eV": {"r²SCAN+rVV10": 1.77, "HSE06-D3(BJ)": 2.72}, "band_edges_from_the_vacuum_eV": {"r²SCAN+rVV10": {"highest_filled": -6.19, "lowest_empty": -4.42}, "HSE06-D3(BJ)": {"highest_filled": -6.84, "lowest_empty": -4.13}}, "dipole_e_Å": -0.01, "positions_Å": "Ag46 6.80 3.59 14.07; Cl71 6.50 4.35 11.48; Cl79 9.25 3.05 14.49; Cl83 6.01 0.88 14.49; Cl84 4.42 4.50 14.48"}, {"state": "the surface with 1 Br on its Ag atom and 1 Cl fewer", "formula": "Ag₄₈BrCl₄₇", "other_starts_relaxed_by_dft_lie_higher_by_eV": [0.0, 0.0, 0.0], "bonded_neighbours_Å": {"Ag46": "Cl83 2.59, Cl71 2.69, Br96 2.64"}, "bonds_that_tie_it_to_the_surface_Å": {"Ag46": [2.59, 2.69]}, "ligands'_bonds_to_metal_atoms_Å": ["Br: Br96–Ag24 2.89, Br96–Ag41 2.95, Br96–Ag43 2.71, Br96–Ag46 2.64"], "rise_from_its_starting_place_Å": -0.04, "bader_charges_e": {"Ag46": 0.56, "Br96": -0.48}, "gap_eV": {"r²SCAN+rVV10": 1.77, "HSE06-D3(BJ)": 2.71}, "band_edges_from_the_vacuum_eV": {"r²SCAN+rVV10": {"highest_filled": -6.2, "lowest_empty": -4.43}, "HSE06-D3(BJ)": {"highest_filled": -6.85, "lowest_empty": -4.15}}, "dipole_e_Å": -0.03, "positions_Å": "Ag24 9.16 3.81 11.88; Ag41 10.10 5.79 14.05; Ag43 9.17 0.38 14.03; Ag46 6.83 3.58 14.03; Cl71 6.49 4.34 11.47; Cl83 4.42 4.44 14.48; Br96 9.33 3.01 14.66"}, {"state": "HBr", "formula": "HBr", "bonded_neighbours_Å": {"H1": "Br2 1.42"}, "bader_charges_e": {"H1": 0.13, "Br2": -0.13}}, {"state": "HCl", "formula": "HCl", "bonded_neighbours_Å": {"H1": "Cl2 1.28"}, "bader_charges_e": {"H1": 0.29, "Cl2": -0.29}}, {"state": "the surface without its Ag atom and 1 Cl", "formula": "Ag₄₇Cl₄₇", "other_starts_relaxed_by_dft_lie_higher_by_eV": [0.01, 0.16], "bonded_neighbours_Å": {"Cl69": "Ag24 2.60, Ag30 2.71, Ag34 2.71, Ag33 2.76, Ag32 2.86", "Cl82": "Ag39 2.48, Ag46 2.49, Ag34 2.65", "Ag34": "Cl82 2.65, Cl69 2.71, Cl58 2.76, Cl66 2.82, Cl67 2.84, Cl52 2.86", "Cl81": "Ag45 2.51, Ag33 2.61, Ag38 2.66", "Ag24": "Cl69 2.60, Cl77 2.65, Cl54 2.75, Cl60 2.76, Cl58 2.77", "Ag41": "Cl79 2.47, Cl74 2.50, Cl54 2.70", "Ag33": "Cl81 2.61, Cl68 2.69, Cl69 2.76, Cl66 2.79, Cl62 2.82", "Ag46": "Cl82 2.49, Cl72 2.54, Cl66 2.76"}, "gap_eV": {"r²SCAN+rVV10": 1.71, "HSE06-D3(BJ)": 2.66}, "dipole_e_Å": -0.06, "positions_Å": "Ag24 9.19 3.85 11.72; Ag33 3.93 4.81 11.72; Ag34 5.93 1.69 11.89; Ag41 9.21 6.26 14.03; Ag46 3.26 1.93 14.31; Cl69 6.64 4.30 11.65; Cl81 3.79 4.83 14.33; Cl82 5.59 1.06 14.45"}, {"state": "AgBr", "formula": "AgBr", "bonded_neighbours_Å": {"Ag1": "Br2 2.40"}, "bader_charges_e": {"Ag1": 0.47, "Br2": -0.47}, "homo_lumo_gap_eV": {"r²SCAN+rVV10": 2.66, "HSE06-D3(BJ)": 3.39}, "positions_Å": "Ag1 7.57 6.96 7.60; Br2 8.44 9.04 8.41"}, {"state": "AgCl", "formula": "AgCl", "bonded_neighbours_Å": {"Ag1": "Cl2 2.28"}, "bader_charges_e": {"Ag1": 0.55, "Cl2": -0.55}}]}, "notes_on_the_results": {"doubts": ["As it relaxed in r²SCAN+rVV10, the slab sheared. Every Ag now has another at about 3.1 Å, against 3.9 in the crystal, so this may not be the real face."]}, "run_times": ["r²SCAN+rVV10 relaxation in our DFT code, with the learned potential PET-MAD choosing the steps, 11 runs (94 to 96 atoms): 35 to 160 s each on 16 vCPUs (AMD EPYC, Intel Xeon).", "r²SCAN+rVV10 single point in our DFT code, with a search for lower electronic states, 11 runs (94 to 96 atoms): 94 to 385 s each on 16 vCPUs (AMD EPYC, Intel Xeon, Intel Xeon 6975P-C).", "search for low forms with the learned potential PET-MAD and D3(BJ), 5 runs (94 to 96 atoms): 510 to 2,705 s each on 16 vCPUs (AMD EPYC, Intel Xeon).", "search for low forms with the learned potential PET-MAD and D3(BJ) (96 atoms): 1,474 s on 32 vCPUs (AMD EPYC).", "rev-vdW-DF2 single point in our DFT code, with a search for lower electronic states, 4 runs (94 to 96 atoms): 47 to 96 s each on 16 vCPUs (AMD EPYC, Intel Xeon).", "RPBE single point in our DFT code, with a search for lower electronic states, 4 runs (94 to 96 atoms): 36 to 65 s each on 16 vCPUs (AMD EPYC, Intel Xeon).", "HSE06-D3(BJ) single point in our DFT code, with a search for lower electronic states, 3 runs (94 to 96 atoms): 20 to 24 s each on one H200.", "ωB97M-V single point in our DFT code, with a search for lower electronic states, 3 runs (94 to 96 atoms): 50 to 63 s each on one H200.", "HSE06-D3(BJ) single point in our DFT code, with a search for lower electronic states (96 atoms): 24 s on one H100.", "ωB97M-V single point in our DFT code, with a search for lower electronic states (96 atoms): 60 s on one H100.", "search for a molecule's low forms with the learned potential OrbMol-v2, 4 runs (2 atoms): 9 to 11 s each on 8 vCPUs (AMD EPYC).", "r²SCAN+rVV10 relaxation of a molecule in our DFT code, with the learned potential OrbMol-v2 choosing the steps, 4 runs (2 atoms): 13 to 35 s each on 16 vCPUs (AMD EPYC, Intel Xeon).", "r²SCAN+rVV10 single point of a molecule in our DFT code, with a search for lower electronic states, 4 runs (2 atoms): 36 to 103 s each on 8 vCPUs (AMD EPYC, Intel Xeon).", "rev-vdW-DF2 single point of a molecule in our DFT code, with a search for lower electronic states, 4 runs (2 atoms): 19 to 64 s each on 8 vCPUs (AMD EPYC, Intel Xeon).", "RPBE single point of a molecule in our DFT code, with a search for lower electronic states, 4 runs (2 atoms): 9 to 29 s each on 8 vCPUs (AMD EPYC, Intel Xeon).", "HSE06-D3(BJ) single point of a molecule in our DFT code, with a search for lower electronic states, 4 runs (2 atoms): 17 to 33 s each on 8 vCPUs (AMD EPYC).", "ωB97M-V single point of a molecule in our DFT code, with a search for lower electronic states, 4 runs (2 atoms): 59 to 145 s each on 8 vCPUs (AMD EPYC, Intel Xeon).", "r²SCAN+rVV10 single point of the bulk crystal in our DFT code, with a search for lower electronic states (2 atoms): 4 s on 16 vCPUs (AMD EPYC).", "rev-vdW-DF2 single point of the bulk crystal in our DFT code, with a search for lower electronic states (2 atoms): 7 s on 16 vCPUs (AMD EPYC).", "RPBE single point of the bulk crystal in our DFT code, with a search for lower electronic states (2 atoms): 3 s on 16 vCPUs (AMD EPYC).", "HSE06-D3(BJ) single point of the bulk crystal in our DFT code, with a search for lower electronic states (2 atoms): 17 s on one H200.", "ωB97M-V single point of the bulk crystal in our DFT code, with a search for lower electronic states (2 atoms): 15 s on one H200."]}